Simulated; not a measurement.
{"formula": "CoRh5", "space_group": "Pmmm", "property": "magnetocrystalline anisotropy and orbital moments", "method": {"name": "r²SCAN with spin–orbit coupling, in the projected form, by second variation, summed by tetrahedra", "program": "dft", "known_error": "On 20 ferromagnetic metals in our tests, given their measured structures and orders, it had the measured easy direction for 16 and the anisotropy constant within a factor of two for 10, but another order can reverse its sign. r²SCAN has no unique form for spins that can tilt. On 60 random magnets with small cells, in the DFT code but with smearing, older PAW data and coarser k-meshes, the spin–orbit part in its multicollinear form, which we trust less, differed from the projected form's by a median of 21%, and had the other sign for 6. In the projected form, second variation came within 10% of self-consistent runs for 56 of the 58 of those that had both."}, "notes": ["The anisotropy is for 0 K, and includes the dipolar energy. We haven't tested the orbital moments against measurements.", "An element's sites are numbered as they come in the structure.", "The remaining notes are on the crystal's structure and ground state.", "r²SCAN puts the magnetic metals Cr, Fe and Co too low in energy beside many of their compounds, so one that has been made can seem unstable, most of all where that element is among its competing phases.", "r²SCAN can give a metal moments that are too large, or that the real one lacks, and can choose the wrong order."], "caution": "The crystal's structure or ground state is in some doubt; see the notes after the results.", "values": {"anisotropy_constant_MJ_per_m3": 0.39, "anisotropy_energy_meV_per_magnetic_atom": 0.2, "easy_axis": "c", "hard_axis": "a", "direction_is_clear_of_the_k_point_error": true, "orbital_moments_μB": {"spins along c": {"Co": 0.103, "Rh2": 0.005, "Rh3": 0.032}, "spins along b": {"Co": 0.094, "Rh2": 0.004, "Rh3": 0.031}}}, "structure": {"cell": {"a": 2.671, "b": 3.75, "c": 8.006}, "sites": [["Co", "1a", 0, 0, 0], ["Rh", "1h", 0.5, 0.5, 0.5], ["Rh", "2q", 0, 0, 0.3292], ["Rh", "2t", 0.5, 0.5, 0.16]], "relaxed_in": "r²SCAN", "starting_structure": "a calculated one from the Alexandria database"}, "ground_state": {"method": "r²SCAN", "program": "dft", "energy_above_hull_meV_per_atom": 40, "magnetic_order": "antiferromagnetic"}, "notes_on_the_results": {"notes": ["In the calculated order, spins are parallel out to 7.96 Å, and opposed in half of the Co–Co pairs at 8.01 Å and in all at 8.44 Å. The real crystal's pattern can be another.", "Spin–orbit coupling is added to the collinear state by second variation. In r²SCAN the spin moments within atomic spheres are Co ±2.19, Rh2 ±0.12, Rh3 ±0.50 μB. The magnetic atoms are taken to be those of Co.", "The easiest direction is c. Spins along b cost 0.198 meV per magnetic atom more, and along a, the hardest, 0.419. The barrier between the first two is K = 0.395 MJ/m³, to within about 0.040 from the k-points and how they are summed.", "In meV per magnetic atom, the energy along b less that along c is made of +0.252 from spin–orbit coupling in second variation with smearing, +0.030 from removing the smearing and −0.084 from the dipolar fields between the atoms (without a sample's shape). Half the change in each element's spin–orbit energy is Co +0.228, Rh −0.005. That splits what two elements cause together equally between them, and would add up to the first part if second order were exact.", "Orbital moments are means over a site's atoms, projected on orthogonalised (Löwdin) atomic orbitals, in second variation, and positive where parallel to the atom's spin.", "The dipolar part is summed over the spin density of the run without spin–orbit coupling. It leaves out each atom's field on itself, taking an atom to be all the points that lie nearest to it.", "In its projected form, r²SCAN sees the spin density only along the direction that is being tested, so a tilt of the spins away from that direction has no exchange field.", "The finest k-mesh has 7,560 points. The directions' energies are summed on it by tetrahedra, which have no smearing but converge more slowly with the k-mesh. The density, the spin and orbital moments and the elements' shares have a Gaussian smearing of 0.1 eV. The PAW data and the cutoff, of 561 eV, are the defaults of the DFT code.", "The remaining notes are on the crystal's structure and ground state.", "Another structure of this formula, one from Alexandria in space group P-3m1, lies 5 meV per atom below the crystal."]}, "run_times": {"this_property": ["r²SCAN single point (12 atoms, 280 k-points, spin-polarised): 46 s on 8 vCPUs (Intel Xeon).", "NumPy and SciPy, dipolar sum over the spin density: 5 s on 8 vCPUs (Intel Xeon).", "r²SCAN single point with force-theorem magnetic anisotropy, continued from the converged state, 2 runs (12 atoms, 280 k-points, spin-polarised): 5.5 min (2,240-point k-mesh for the non-self-consistent bands) and 12 min (7,560-point k-mesh for the non-self-consistent bands) on 8 vCPUs (Intel Xeon).", "Together these used 2.4 vCPU-hours."]}}